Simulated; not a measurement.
{"series": "Loss of X from SbMe2X as a radical, in the gas", "what_changes": "the ligand X", "about": "These values are gathered from the members' own records, and the series may have further members that aren't given here. A pair of members is compared in the methods that have both. The methods disagree on it if two put it in opposite orders, each by more than any stated margin, and it's otherwise too close to tell if one is within that margin. Signs are counted likewise. A percentage is null where the mean size is within the margin. Agreement between methods doesn't show that they're right.", "quantities": [{"quantity": "the reaction's enthalpy at 298 K, in kJ/mol", "methods_and_checks": ["Single points, in Gaussian bases, on PBE0-D3(BJ) structures, with shared vibrational and spin–orbit terms. CCSD(T) is in a triple-zeta basis, with MP2's correction to quadruple zeta. A member may never have been made. The check that follows covers only the members that are marked as within it. On 36 measured main-group bond enthalpies (nearly all to H, halogens or alkyls, and none of them to Ga or In), ωB97M-V is off by a mean of 10 kJ/mol (3.1%), and passes the marks that were set beforehand."], "members": [{"member": "SbHMe2 (X = H)", "note": "It's within the check.", "ωB97M-V": 276.2, "PBE0-D3(BJ)": 269.0, "r²SCAN-D4": 270.6, "ωB97M(2)": 279.9, "CCSD(T)": 278.8}, {"member": "SbMe3 (X = Me)", "note": "It's within the check.", "ωB97M-V": 249.1, "PBE0-D3(BJ)": 244.5, "r²SCAN-D4": 228.2, "ωB97M(2)": 255.4, "CCSD(T)": 248.5}, {"member": "SbMe2Et (X = Et)", "note": "It's within the check.", "ωB97M-V": 232.4, "PBE0-D3(BJ)": 226.3, "r²SCAN-D4": 209.9, "ωB97M(2)": 241.2, "CCSD(T)": 236.8}, {"member": "SbMe2(nPr) (X = nPr, propyl)", "note": "It's within the check.", "ωB97M-V": 235.1, "PBE0-D3(BJ)": 229.0, "r²SCAN-D4": 212.9, "ωB97M(2)": 244.4, "CCSD(T)": 240.1}, {"member": "SbMe2(iPr) (X = iPr, isopropyl)", "note": "It's within the check.", "ωB97M-V": 221.1, "PBE0-D3(BJ)": 213.0, "r²SCAN-D4": 196.8, "ωB97M(2)": 232.2, "CCSD(T)": 229.5}, {"member": "SbMe2(iBu) (X = iBu, isobutyl)", "note": "It's within the check.", "ωB97M-V": 238.1, "PBE0-D3(BJ)": 231.3, "r²SCAN-D4": 215.1, "ωB97M(2)": 246.7, "CCSD(T)": 242.5}, {"member": "SbMe2(tBu) (X = tBu, tert-butyl)", "note": "It's within the check.", "ωB97M-V": 212.2, "PBE0-D3(BJ)": 200.6, "r²SCAN-D4": 184.2, "ωB97M(2)": 224.5, "CCSD(T)": 222.9}, {"member": "SbMe2(vinyl) (X = vinyl, vinyl)", "ωB97M-V": 280.9, "PBE0-D3(BJ)": 274.8, "r²SCAN-D4": 258.7, "ωB97M(2)": 289.4, "CCSD(T)": 282.8}, {"member": "SbMe2Ph (X = Ph)", "ωB97M-V": 290.9, "PBE0-D3(BJ)": 282.8, "r²SCAN-D4": 264.6, "ωB97M(2)": 300.9, "CCSD(T)": 294.1}, {"member": "SbMe2(SiH3) (X = SiH3, silyl)", "note": "It's within the check.", "ωB97M-V": 242.7, "PBE0-D3(BJ)": 240.1, "r²SCAN-D4": 227.1, "ωB97M(2)": 246.9, "CCSD(T)": 241.3}, {"member": "SbMe2(SiMe3) (X = SiMe3, trimethylsilyl)", "note": "It's within the check.", "ωB97M-V": 253.5, "PBE0-D3(BJ)": 246.1, "r²SCAN-D4": 232.4, "ωB97M(2)": 257.2, "CCSD(T)": 253.2}, {"member": "SbMe2F (X = F)", "note": "It's within the check.", "ωB97M-V": 457.5, "PBE0-D3(BJ)": 445.5, "r²SCAN-D4": 456.8, "ωB97M(2)": 458.4, "CCSD(T)": 451.7}, {"member": "SbMe2Cl (X = Cl)", "note": "It's within the check.", "ωB97M-V": 348.1, "PBE0-D3(BJ)": 347.1, "r²SCAN-D4": 347.3, "ωB97M(2)": 347.8, "CCSD(T)": 339.2}, {"member": "SbMe2I (X = I)", "note": "It's within the check.", "ωB97M-V": 220.2, "PBE0-D3(BJ)": 235.1, "r²SCAN-D4": 229.2, "ωB97M(2)": 235.0, "CCSD(T)": 229.8}, {"member": "SbMe2(NCO) (X = NCO, isocyanato)", "ωB97M-V": 339.6, "PBE0-D3(BJ)": 339.5, "r²SCAN-D4": 330.9, "ωB97M(2)": 349.7, "CCSD(T)": 340.4}, {"member": "SbMe2(NH2) (X = NH2, amido)", "ωB97M-V": 275.4, "PBE0-D3(BJ)": 267.6, "r²SCAN-D4": 258.6, "ωB97M(2)": 282.4, "CCSD(T)": 273.3}, {"member": "SbMe2(NHMe) (X = NHMe, methylamido)", "ωB97M-V": 244.7, "PBE0-D3(BJ)": 235.8, "r²SCAN-D4": 224.4, "ωB97M(2)": 254.1, "CCSD(T)": 248.3}, {"member": "SbMe2(NHtBu) (X = NHtBu, tert-butylamido)", "ωB97M-V": 249.7, "PBE0-D3(BJ)": 240.6, "r²SCAN-D4": 228.8, "ωB97M(2)": 259.4, "CCSD(T)": 253.7}, {"member": "SbMe2(NMe2) (X = NMe2, dimethylamido)", "ωB97M-V": 218.5, "PBE0-D3(BJ)": 209.2, "r²SCAN-D4": 196.2, "ωB97M(2)": 229.8, "CCSD(T)": 225.6}, {"member": "SbMe2(NEtMe) (X = NEtMe, ethylmethylamido)", "ωB97M-V": 217.1, "PBE0-D3(BJ)": 207.8, "r²SCAN-D4": 194.2, "ωB97M(2)": 228.3, "CCSD(T)": 224.9}, {"member": "SbMe2(NEt2) (X = NEt2, diethylamido)", "ωB97M-V": 213.6, "PBE0-D3(BJ)": 204.2, "r²SCAN-D4": 189.8, "ωB97M(2)": 225.0, "CCSD(T)": 221.7}, {"member": "SbMe2(NiPr2) (X = NiPr2, diisopropylamido)", "ωB97M-V": 215.1, "PBE0-D3(BJ)": 204.8, "r²SCAN-D4": 188.2, "ωB97M(2)": 224.1, "CCSD(T)": 219.3}, {"member": "SbMe2(hmds) (X = hmds, bis(trimethylsilyl)amido)", "ωB97M-V": 287.3, "PBE0-D3(BJ)": 277.5, "r²SCAN-D4": 258.9, "ωB97M(2)": 297.2, "CCSD(T)": 294.4}, {"member": "SbMe2(OH) (X = OH, hydroxo)", "ωB97M-V": 345.7, "PBE0-D3(BJ)": 336.1, "r²SCAN-D4": 338.4, "ωB97M(2)": 353.2, "CCSD(T)": 345.8}, {"member": "SbMe2(OMe) (X = OMe, methoxo)", "ωB97M-V": 283.9, "PBE0-D3(BJ)": 271.6, "r²SCAN-D4": 269.5, "ωB97M(2)": 295.5, "CCSD(T)": 293.4}, {"member": "SbMe2(OEt) (X = OEt, ethoxo)", "ωB97M-V": 285.8, "PBE0-D3(BJ)": 273.3, "r²SCAN-D4": 270.9, "ωB97M(2)": 298.1, "CCSD(T)": 297.1}, {"member": "SbMe2(OiPr) (X = OiPr, isopropoxo)", "ωB97M-V": 295.2, "PBE0-D3(BJ)": 282.4, "r²SCAN-D4": 279.7, "ωB97M(2)": 306.7, "CCSD(T)": 304.5}, {"member": "SbMe2(OSiMe3) (X = OSiMe3, trimethylsiloxo)", "ωB97M-V": 360.8, "PBE0-D3(BJ)": 348.5, "r²SCAN-D4": 343.7, "ωB97M(2)": 371.5, "CCSD(T)": 369.5}, {"member": "SbMe2(SH) (X = SH, sulfanyl)", "ωB97M-V": 269.1, "PBE0-D3(BJ)": 271.3, "r²SCAN-D4": 265.3, "ωB97M(2)": 273.3, "CCSD(T)": 265.9}, {"member": "SbMe2(SMe) (X = SMe, methanethiolato)", "ωB97M-V": 245.2, "PBE0-D3(BJ)": 246.4, "r²SCAN-D4": 239.5, "ωB97M(2)": 251.7, "CCSD(T)": 246.5}], "agreement": {"margin": 4.0, "all methods": {"on_each_member's_sign": {"agree": 30, "disagree": 0}, "on_each_pair's_order": {"agree": 364, "disagree": 18, "too_close_to_tell": 53}}, "PBE0-D3(BJ) against ωB97M-V": {"on_each_member's_sign": {"agree": 30, "disagree": 0}, "on_each_pair's_order": {"agree": 388, "disagree": 3, "too_close_to_tell": 44}, "mean_difference": -6.76, "mean_absolute_difference_as_percent_of_the_mean_size": 3.0, "mean_absolute_difference_in_changes_between_members_as_percent_of_their_mean_size": 9.9}, "r²SCAN-D4 against ωB97M-V": {"on_each_member's_sign": {"agree": 30, "disagree": 0}, "on_each_pair's_order": {"agree": 380, "disagree": 14, "too_close_to_tell": 41}, "mean_difference": -16.5, "mean_absolute_difference_as_percent_of_the_mean_size": 6.3, "mean_absolute_difference_in_changes_between_members_as_percent_of_their_mean_size": 17.9}, "ωB97M(2) against ωB97M-V": {"on_each_member's_sign": {"agree": 30, "disagree": 0}, "on_each_pair's_order": {"agree": 399, "disagree": 0, "too_close_to_tell": 36}, "mean_difference": 8.51, "mean_absolute_difference_as_percent_of_the_mean_size": 3.2, "mean_absolute_difference_in_changes_between_members_as_percent_of_their_mean_size": 6.8}, "CCSD(T) against ωB97M-V": {"on_each_member's_sign": {"agree": 30, "disagree": 0}, "on_each_pair's_order": {"agree": 397, "disagree": 0, "too_close_to_tell": 38}, "mean_difference": 3.69, "mean_absolute_difference_as_percent_of_the_mean_size": 1.9, "mean_absolute_difference_in_changes_between_members_as_percent_of_their_mean_size": 9.9}}}, {"quantity": "the length of the bond that breaks, in Å", "methods_and_checks": ["Relaxed in PBE0-D3(BJ), in the DFT code. On 33 measured gas-phase bond lengths, PBE0-D3(BJ) is off by a mean of 0.009 Å (0.5%), and passes the marks that were set beforehand."], "members": [{"member": "SbHMe2 (X = H)", "PBE0-D3(BJ)": 1.716}, {"member": "SbMe3 (X = Me)", "PBE0-D3(BJ)": 2.156}, {"member": "SbMe2Et (X = Et)", "PBE0-D3(BJ)": 2.167}, {"member": "SbMe2(nPr) (X = nPr, propyl)", "PBE0-D3(BJ)": 2.166}, {"member": "SbMe2(iPr) (X = iPr, isopropyl)", "PBE0-D3(BJ)": 2.18}, {"member": "SbMe2(iBu) (X = iBu, isobutyl)", "PBE0-D3(BJ)": 2.169}, {"member": "SbMe2(tBu) (X = tBu, tert-butyl)", "PBE0-D3(BJ)": 2.203}, {"member": "SbMe2(vinyl) (X = vinyl, vinyl)", "PBE0-D3(BJ)": 2.135}, {"member": "SbMe2Ph (X = Ph)", "PBE0-D3(BJ)": 2.15}, {"member": "SbMe2(SiH3) (X = SiH3, silyl)", "PBE0-D3(BJ)": 2.57}, {"member": "SbMe2(SiMe3) (X = SiMe3, trimethylsilyl)", "PBE0-D3(BJ)": 2.582}, {"member": "SbMe2F (X = F)", "PBE0-D3(BJ)": 1.931}, {"member": "SbMe2Cl (X = Cl)", "PBE0-D3(BJ)": 2.37}, {"member": "SbMe2I (X = I)", "PBE0-D3(BJ)": 2.735}, {"member": "SbMe2(NCO) (X = NCO, isocyanato)", "PBE0-D3(BJ)": 2.046}, {"member": "SbMe2(NH2) (X = NH2, amido)", "PBE0-D3(BJ)": 2.039}, {"member": "SbMe2(NHMe) (X = NHMe, methylamido)", "PBE0-D3(BJ)": 2.035}, {"member": "SbMe2(NHtBu) (X = NHtBu, tert-butylamido)", "PBE0-D3(BJ)": 2.041}, {"member": "SbMe2(NMe2) (X = NMe2, dimethylamido)", "PBE0-D3(BJ)": 2.04}, {"member": "SbMe2(NEtMe) (X = NEtMe, ethylmethylamido)", "PBE0-D3(BJ)": 2.038}, {"member": "SbMe2(NEt2) (X = NEt2, diethylamido)", "PBE0-D3(BJ)": 2.028}, {"member": "SbMe2(NiPr2) (X = NiPr2, diisopropylamido)", "PBE0-D3(BJ)": 2.028}, {"member": "SbMe2(hmds) (X = hmds, bis(trimethylsilyl)amido)", "PBE0-D3(BJ)": 2.059}, {"member": "SbMe2(OH) (X = OH, hydroxo)", "PBE0-D3(BJ)": 1.982}, {"member": "SbMe2(OMe) (X = OMe, methoxo)", "PBE0-D3(BJ)": 1.979}, {"member": "SbMe2(OEt) (X = OEt, ethoxo)", "PBE0-D3(BJ)": 1.98}, {"member": "SbMe2(OiPr) (X = OiPr, isopropoxo)", "PBE0-D3(BJ)": 1.979}, {"member": "SbMe2(OSiMe3) (X = OSiMe3, trimethylsiloxo)", "PBE0-D3(BJ)": 1.969}, {"member": "SbMe2(SH) (X = SH, sulfanyl)", "PBE0-D3(BJ)": 2.434}, {"member": "SbMe2(SMe) (X = SMe, methanethiolato)", "PBE0-D3(BJ)": 2.423}]}]}